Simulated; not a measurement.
{"formula": "Sc2ZrGa2", "space_group": "P4/mbm", "property": "electric field gradients and quadrupole couplings", "method": {"name": "r²SCAN", "program": "dft", "known_error": "In our tests on 74 crystals, none a known magnet or with a U, 83 quadrupole couplings lay typically 10% from the measured ones, but small ones can be far off, and in four salts with nearly degenerate d orbitals Fe's Mössbauer splittings were mostly 1.6 to 3 times too large."}, "notes": ["The gradients are for atoms at rest. Vzz is the tensor's principal value of largest size. A coupling is the size of eQVzz/h, for the isotope's tabulated quadrupole moment Q (Stone, IAEA, INDC(NDS)-0833, 2021).", "The gradients are those of the magnetic state, whose order, uneven filling of the orbitals or slight distortion can give a site a gradient or an asymmetry that the structure's symmetry forbids. Where it makes a site's atoms differ, the largest is given. An NQR line leaves out the hyperfine field of that order, which would split it.", "The remaining notes are on the crystal's structure and ground state.", "r²SCAN can give a metal moments that are too large, or that the real one lacks, and can choose the wrong order."], "caution": "Some of these results are doubtful; see the notes after them.", "structure": {"cell": {"a": 7.562, "c": 3.536}, "sites": [["Sc", "4g", 0.1759, 0.6759, 0], ["Zr", "2b", 0, 0, 0.5], ["Ga", "4h", 0.3762, 0.8762, 0.5]], "relaxed_in": "r²SCAN", "starting_structure": "a calculated one from the Alexandria database"}, "values": {"sites": {"Sc": {"Vzz_1e21_V_per_m2": -1.2, "asymmetry": 0.01, "isotope": "45Sc", "quadrupole_coupling_size_MHz": 6.37, "highest_NQR_line_MHz": 1.37}, "Zr": {"Vzz_1e21_V_per_m2": 5.28, "asymmetry": 0.0, "isotope": "91Zr", "quadrupole_coupling_size_MHz": 22.5, "highest_NQR_line_MHz": 6.74}, "Ga": {"Vzz_1e21_V_per_m2": 7.5, "asymmetry": 0.86, "Vzz_axis": "along c", "isotope": "69Ga", "quadrupole_coupling_size_MHz": 31.0, "highest_NQR_line_MHz": 17.3}}}, "ground_state": {"method": "r²SCAN", "program": "dft", "energy_above_hull_meV_per_atom": 94, "magnetic_order": "ferromagnetic"}, "notes_on_the_results": {"notes": ["By Löwdin's projections, Ga's p orbital along the axis of Vzz holds 0.81 electrons, and the two across it 0.95 each on average. These counts move charge from anions to cations, so they compare only between sites with like neighbours, and to about 0.03 electron. In our tests an imbalance of under 0.2 electron followed the gradient poorly.", "At Sc and Zr, a coarser mesh of k-points may change the gradient by up to a quarter, or by 0.04 × 10²¹ V/m² where it is small.", "Where the asymmetry is near 1, Vzz's sign and axis say little."]}, "run_times": {"this_property": ["r²SCAN single point with electric field gradients, 2 runs (10 atoms, spin-polarised): 72 s (900 k-points) and 2.9 min (1,944 k-points) on 16 vCPUs (Intel Xeon).", "r²SCAN single point (10 atoms, 512 k-points, spin-polarised): 57 s on 16 vCPUs (Intel Xeon).", "Together these used 80 vCPU-minutes."]}}